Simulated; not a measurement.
{"reaction": "Al2Cl6 → 2 AlCl3", "what": "Splitting the dimer of aluminium trichloride, in the gas", "about": "Each species is calculated as one uncharged molecule in vacuum, in its lowest form found, whatever its form in a real solid, liquid or vapour. Molecules are chosen to fill series, and some have never been made.", "series": ["Splitting the dimer of MCl3, in the gas", "Splitting the dimer of AlCl2Z, in the gas", "Splitting the dimer of AlZ3, in the gas"], "method": {"program": "The DFT code, in Gaussian basis sets, with all electrons and scalar relativity (X2C).", "structures": "Shapes, conformers and spins were searched with the learned potential OrbMol-v2. The lowest few of each spin were then relaxed in PBE0-D3(BJ), which also gave the harmonic vibrations. That used x2c-TZVPPall on C and H, and the energies' basis on other atoms.", "energies": "Single points on those structures, each with a search for lower electronic states, in x2c-TZVPPall (quadruple zeta from K on) with added diffuse functions, and with no counterpoise correction. Open shells are unrestricted, and so is a singlet where that lowers it. Each species has the spin that is lowest in ωB97M-V, which is the main method. ωB97M(2) is a double hybrid.", "CCSD(T)": "On restricted Hartree–Fock orbitals, in x2c-TZVPPall, plus MP2's change on going to x2c-QZVPPall with added diffuse functions. Hf to Hg instead have cc-pwCVTZ-PP and cc-pwCVQZ-PP, with core potentials. The valence is correlated, with any shells just under it, and the rest is frozen. It isn't extrapolated to a complete basis.", "thermal_terms": "An ideal gas at 1 bar, of rigid rotors with PBE0-D3(BJ)'s unscaled harmonic vibrations. The entropy of modes under about 100 cm⁻¹ is damped by Grimme's formula. Only one conformer counts, so entropies and free energies of floppy molecules are rough. All the methods share these terms, and the spin–orbit shift.", "charges_and_bond_orders": "Intrinsic charges and spin populations come from the DFT code's own form of intrinsic atomic orbitals, and bond orders are Wiberg–Mayer indices in similar orbitals.", "spin_orbit_coupling": "Only degenerate radicals' first-order lowering is counted, from their PBE0 orbitals, or for a free atom from the DFT code's built-in PBE atom."}, "check_against_measurements": "On 20 measured enthalpies of splitting dimers (halides of Li, Na, K, Al, Ga, In, Sn and Fe, and Al2Me6), ωB97M-V is off by a mean of 5 kJ/mol (3.1%), and passes the marks that were set beforehand. Its changes between like molecules are 14% off, and 28 of the 28 clear ones have the right sign. The other methods' mean errors are PBE0-D3(BJ) 3.7%, r²SCAN-D4 3.7%, ωB97M(2) 2.9%, CCSD(T) 1.5% on 12. CCSD(T)'s leaves out 2 cases with a free Cu atom or opposed spins, withheld by a rule made after this check showed that such values can be far off.", "check_of_the_search": "Of 139 random reactions that were searched again, with 2.5 times the effort and other random starts, 0 of 263 species and 2 of 32 saddles came out over 4 kJ/mol lower. The largest fall in a barrier was 41 kJ/mol (13%). The reaction enthalpies moved by a mean of 0.1 kJ/mol (0.04%). That leaves out 1 whose repeat hadn't ended.", "products_less_reactants": {"enthalpy_at_298_K_kJ_per_mol": {"ωB97M-V": 129.2, "PBE0-D3(BJ)": 134.5, "r²SCAN-D4": 129.8, "ωB97M(2)": 127.1, "CCSD(T)": 126.2}, "agreement": "The 5 values agree on its sign. They span 8 kJ/mol, or 6% of ωB97M-V's.", "its_parts_kJ_per_mol": {"ωB97M-V electronic energy": 134.0, "spin–orbit shift": 0.0, "PBE0-D3(BJ) zero-point energy": -3.5, "heating to 298 K": -1.3}, "PBE0-D3(BJ)_entropy_at_298_K_J_per_mol_K": 169, "ωB97M-V_Gibbs_energy_at_1_bar_kJ_per_mol": {"298 K": 79, "500 K": 42, "700 K": 7}, "D3(BJ)_dispersion's_part_of_PBE0's_value_kJ_per_mol": 19.5}, "ceilings_on_the_rate": {"method": "A rough ceiling, as no path was searched: the equilibrium constant, times the rate at which the two products would rejoin if every collision of hard spheres 5 Å across did so, and at most kT/h. A barrier to rejoining, a change of spin or the need to line up makes the real rate lower, perhaps by powers of ten. It's the forward rate alone, in the high-pressure limit, so a small molecule at a reactor's pressure can be far slower, and a surface far faster. The rates aren't checked against measurements, and an error of 10 kJ/mol changes one 8-fold at 300 °C. The methods share their entropies, whose error can be tenfold too, and isn't in the spread.", "200 °C": {"log10_of_the_rate_per_s": {"ωB97M-V": 4.1, "PBE0-D3(BJ)": 3.6, "r²SCAN-D4": 4.1, "ωB97M(2)": 4.4, "CCSD(T)": 4.5}, "spread_across_methods_in_powers_of_ten": 0.9, "in_ωB97M-V": {"set_by": "the products' parting", "ΔH_kJ_per_mol": 126, "log10_of_the_prefactor_of_exp(−ΔH/RT)_per_s": 18.1}}, "300 °C": {"log10_of_the_rate_per_s": {"ωB97M-V": 6.7, "PBE0-D3(BJ)": 6.2, "r²SCAN-D4": 6.6, "ωB97M(2)": 6.8, "CCSD(T)": 6.9}, "spread_across_methods_in_powers_of_ten": 0.8, "in_ωB97M-V": {"set_by": "the products' parting", "ΔH_kJ_per_mol": 125, "log10_of_the_prefactor_of_exp(−ΔH/RT)_per_s": 18.0}}, "400 °C": {"log10_of_the_rate_per_s": {"ωB97M-V": 8.4, "PBE0-D3(BJ)": 8.0, "r²SCAN-D4": 8.4, "ωB97M(2)": 8.6, "CCSD(T)": 8.6}, "spread_across_methods_in_powers_of_ten": 0.6, "in_ωB97M-V": {"set_by": "the products' parting", "ΔH_kJ_per_mol": 123, "log10_of_the_prefactor_of_exp(−ΔH/RT)_per_s": 17.9}}}, "species": [{"species": "Al2Cl6", "name": "aluminium trichloride dimer", "formula": "Al2Cl6", "spin": "singlet", "starts_relaxed": {"by the learned potential": 40, "by DFT, until clearly higher": 3}, "in_PBE0-D3(BJ)": {"bonds_to_the_centre": [{"ligand": "Cl", "count": 4, "distances_Å": {"Al–Cl": 2.074}, "bond_order": 0.94, "relaxed_force_constant_N_per_m": 275, "ligand's_intrinsic_charge_e": -0.35}, {"ligand": "Cl", "count": 2, "binds": "bridging", "distances_Å": {"Al–Cl": [2.264, 2.264]}, "sum_of_those_bonds'_orders": 1.09, "ligand's_intrinsic_charge_e": -0.24}], "angles_degrees": {"Cl–Al–Cl": [92, 110, 122]}, "distance_between_the_centres_Å": 3.158, "bond_order_between_the_centres": 0.04, "centre's_charge_e": {"intrinsic": 0.95, "Bader": 2.42}, "dipole_moment_D": 0.01, "highest_filled_level_eV": -9.46, "orbital_gap_eV": 8.26, "zero_point_energy_kJ_per_mol": 28.9, "entropy_at_298_K_J_per_mol_K": 458, "strongest_harmonic_infrared_bands_[cm⁻¹,km/mol]": [[134, 28], [320, 65], [429, 121], [485, 340], [624, 291]], "atoms_Å": "Al 0.000 0.000 0.000; Cl 2.043 -0.318 -0.164; Cl -1.125 -0.823 1.535; Cl -0.996 -0.425 -1.989; Al -1.453 1.785 -2.162; Cl -3.496 2.098 -1.990; Cl -0.337 2.613 -3.701; Cl -0.446 2.212 -0.179"}}, {"species": "AlCl3", "name": "aluminium trichloride", "formula": "AlCl3", "spin": "singlet", "starts_relaxed": {"by the learned potential": 16, "by DFT, until clearly higher": 3}, "in_PBE0-D3(BJ)": {"bonds_to_the_centre": [{"ligand": "Cl", "count": 3, "distances_Å": {"Al–Cl": 2.068}, "bond_order": 0.96, "relaxed_force_constant_N_per_m": 283, "ligand's_intrinsic_charge_e": -0.35}], "angles_degrees": {"Cl–Al–Cl": [120]}, "centre's_charge_e": {"intrinsic": 1.05, "Bader": 2.4}, "dipole_moment_D": 0.0, "highest_filled_level_eV": -9.4, "orbital_gap_eV": 7.9, "zero_point_energy_kJ_per_mol": 12.7, "entropy_at_298_K_J_per_mol_K": 313, "strongest_harmonic_infrared_bands_[cm⁻¹,km/mol]": [[143, 14], [202, 31], [624, 345]], "atoms_Å": "Al 0.000 0.000 0.000; Cl 0.428 1.221 -1.613; Cl 1.444 -0.356 1.436; Cl -1.870 -0.864 0.178"}}], "notes_on_the_results": {"remarks": ["The dimer is bridged by 2 Cl."]}, "run_times": ["search over shapes, conformers and spins, with the learned potential OrbMol-v2, 2 runs (4 to 8 atoms): 15 to 57 s each on 4 vCPUs (AMD EPYC).", "PBE0-D3(BJ) relaxations and vibrations, in the DFT code (8 atoms): 201 s on 8 vCPUs (AMD EPYC).", "single points in four functionals, with PBE0's charges and bond orders, in the DFT code (8 atoms): 42 s on 8 vCPUs (AMD EPYC).", "PBE0-D3(BJ) relaxations and vibrations, in the DFT code (4 atoms): 50 s on 4 vCPUs (AMD EPYC).", "single points in four functionals, with PBE0's charges and bond orders, in the DFT code (4 atoms): 18 s on 4 vCPUs (AMD EPYC).", "CCSD(T) in a triple-zeta basis, and MP2 in a quadruple-zeta one, in the DFT code (8 atoms): 52 s on 16 vCPUs (AMD EPYC).", "CCSD(T) in a triple-zeta basis, and MP2 in a quadruple-zeta one, in the DFT code (4 atoms): 6 s on 8 vCPUs (AMD EPYC)."]}